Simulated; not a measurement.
{"formula": "MnScInS3", "space_group": "Cmcm", "property": "relaxed structure and formation energy", "method": {"name": "r²SCAN", "program": "dft", "known_error": "On compounds other than oxides and halides in our tests, it missed measured formation enthalpies by 0.06 eV per atom and volumes by 1.6% on average. Its competing phases and elements may have used one too. Put on one zero, their energies agreed within 0.13 meV per atom in nine of ten, but about one magnetic run in fifty ended in another state."}, "notes": ["The hull is built from a list of measured and predicted phases of these elements, in the same method. Most of those were relaxed by a learned potential and then loosely by DFT, which in a few left the potential's cell as it was.", "In our tests the cohesive energies of 22 transition metals missed by 0.4 eV per atom on average, and a compound carries its elements' errors in proportion.", "A label such as S1 counts that element's sites, in the structure's order.", "Our list of phases has no other structure of this formula, so none was compared.", "Its gap is called direct or indirect in the zone of the magnetic cell, which is twice as large as the crystal's primitive cell and folds its bands.", "r²SCAN can choose the wrong magnetic order, or give one to a crystal that really has none."], "caution": "Some of these results are doubtful; see the notes after them.", "values": {"formation_energy_eV_per_atom": -1.322, "energy_above_hull_meV_per_atom": 93, "cohesive_energy_eV_per_atom": 4.41, "band_gap_eV": 1.01, "gap_is_direct": false, "least_direct_gap_eV": 1.14, "density_g_per_cm3": 3.89, "volume_Å3_per_atom": 22.11, "magnetic_order": "antiferromagnetic", "kind_of_order_is_decided_in_this_method": true, "net_moment_μB_per_formula_unit": 0.0, "dimensions_of_bonding": 3, "is_polar": false, "nearest_neighbours_Å": {"Mn–S": 2.33, "Sc–S": 2.59, "In–S": 3.05}, "neighbours": {"Mn": "4 S (2 at 2.33 and 2 at 2.45 Å), 4 Sc at 3.33 Å and 2 In at 3.46 Å", "Sc": "6 S (4 at 2.59 and 2 at 2.63 Å) and 4 Mn at 3.33 Å [ScS₆ octahedron, angles 87 to 93°]", "In": "8 S (2 at 3.05, 2 at 3.17 and 4 at 3.61 Å) and 2 Mn at 3.46 Å", "S1": "2 Mn at 2.45 Å, 2 Sc at 2.63 Å and 2 In at 3.05 Å", "S2": "1 Mn at 2.33 Å, 2 Sc at 2.59 Å and 3 In (1 at 3.17 and 2 at 3.61 Å)"}, "shortest_distances_of_other_pairs_Å": {"Mn–Mn": 3.76, "Sc–Sc": 3.76, "In–In": 3.76}, "lowest_mixture_of_other_formulas": [{"formula": "MnSc2S4", "space_group": "Fd-3m", "share_of_atoms": 0.583, "formation_energy_eV_per_atom": -1.903, "structure_is_from": "the Materials Project"}, {"formula": "MnS", "space_group": "F-43m", "share_of_atoms": 0.167, "formation_energy_eV_per_atom": -1.12, "structure_is_from": "the Materials Project"}, {"formula": "InS", "space_group": "P6_3/mmc", "share_of_atoms": 0.167, "formation_energy_eV_per_atom": -0.707, "structure_is_by_analogy": true}, {"formula": "In", "share_of_atoms": 0.083}], "energy_above_that_mixture_meV_per_atom": 93}, "structure": {"cell": {"a": 3.764, "b": 13.744, "c": 10.255}, "sites": [["Mn", "4c", 0, 0.4275, 0.25], ["Sc", "4a", 0, 0, 0], ["In", "4c", 0, 0.7163, 0.25], ["S", "4c", 0, 0.0414, 0.25], ["S", "8f", 0, 0.373, 0.0347]], "relaxed_in": "r²SCAN", "before_relaxation": {"source": "a calculated one from the Alexandria database", "space_group": "Cmcm", "cell": {"a": 3.792, "b": 13.646, "c": 10.198}, "sites": [["Mn", "4c", 0, 0.4318, 0.25], ["Sc", "4a", 0, 0, 0], ["In", "4c", 0, 0.7273, 0.25], ["S", "4c", 0, 0.0452, 0.25], ["S", "8f", 0, 0.3717, 0.0375]]}}, "notes_on_the_results": {"notes": ["DFT reaches this structure both by itself and after a learned potential has taken the relaxation's first steps. No distortion of lower symmetry was looked for, except any that an order of spins or orbitals brings, so the crystal may be unstable against one.", "Through its 4 S, Mn shares edges with 4 Sc and 3 In, and corners with 2 Mn (Mn–S–Mn 101°) and 4 In. Through its 6 S, Sc shares edges with 4 Mn, 2 Sc and 6 In, and corners with 2 Sc (Sc–S–Sc 155°) and 4 In. Through its 8 S, In shares faces with 2 In, edges with 3 Mn, 6 Sc and 4 In, and corners with 4 Mn and 4 Sc.", "The formation energy is relative to antiferromagnetic δ-Mn (lower in r²SCAN than its usual form), hcp Sc (ferromagnetic in r²SCAN, unlike the real metal; the moments lower that metal by about 40 meV per Sc atom), tetragonal In and orthorhombic S₈.", "The MnS in the mixture lies 45 meV per atom below its usual form, which is in space group Fm-3m (COD 9008675).", "The InS in the mixture lies 5 meV per atom below a measured form, which is in space group Pnnm (COD 1540925).", "Without a U, the gap in r²SCAN of a compound with moments on an open d shell can be several times too narrow."]}, "run_times": {"relaxation_and_ground_state": ["The learned potential PET-OMat, first guess at the structure, which DFT may not use (12 atoms): 10 s on 4 vCPUs (AMD EPYC).", "r²SCAN single point, 4 runs (12 atoms, spin-polarised): from 12 s (48 k-points) to 21 s (96 k-points, light settings) on 4 vCPUs (AMD EPYC), summing to 65 s.", "r²SCAN single point, 10 runs (spin-polarised): from 13 s to 19 s (both of those: 24 atoms, 48 k-points, light settings) on 16 vCPUs (AMD EPYC), summing to 2.5 min.", "r²SCAN relaxation, 5 runs (spin-polarised): from 11 s (12 atoms, 180 k-points, 2 steps) to 29 s (24 atoms, 90 k-points, 2 steps) on 16 vCPUs (AMD EPYC), summing to 1.8 min.", "r²SCAN single point with band energies, 3 runs (24 atoms, 90 k-points, spin-polarised): from 39 s (bands at 16 k-points) to 56 s (bands at 50 k-points) on 16 vCPUs (AMD EPYC), summing to 2.4 min.", "Together these used 1.9 vCPU-hours."]}}